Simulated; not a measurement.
{"formula": "CsTlCoCl4", "space_group": "P2_1/m", "property": "electric field gradients and quadrupole couplings", "method": {"name": "r²SCAN+U+rVV10 (U = 2.3 eV on Co)", "program": "dft", "known_error": "In our tests on 74 crystals, none a known magnet or with a U, 83 quadrupole couplings lay typically 10% from the measured ones, but small ones can be far off, and in four salts with nearly degenerate d orbitals Fe's Mössbauer splittings were mostly 1.6 to 3 times too large."}, "notes": ["The gradients are for atoms at rest. Vzz is the tensor's principal value of largest size. A coupling is the size of eQVzz/h, for the isotope's tabulated quadrupole moment Q (Stone, IAEA, INDC(NDS)-0833, 2021). A site's number counts its element's sites in the structure's order.", "Spin–orbit coupling is left out, which can move the gradients at and beside Tl. In our tests it moved some heavy elements' by next to nothing, and Bi's in Bi₂Se₃ by over half.", "We haven't compared a gradient at Tl with measurement, so the known error doesn't cover it.", "The gradients are those of the magnetic state, whose order, uneven filling of the orbitals or slight distortion can give a site a gradient or an asymmetry that the structure's symmetry forbids. Where it makes a site's atoms differ, the largest is given. An NQR line leaves out the hyperfine field of that order, which would split it.", "The remaining notes are on the crystal's structure and ground state.", "In our tests on five chlorides and bromides, the gap in r²SCAN with a U was up to 1.5 eV too narrow.", "r²SCAN+U+rVV10 can choose the wrong magnetic order, or give one to a crystal that really has none."], "caution": "Some of these results are doubtful; see the notes after them.", "structure": {"cell": {"a": 6.4, "b": 7.083, "c": 9.514, "beta": 105.34}, "sites": [["Cs", "2e", 0.256, 0.25, 0.4001], ["Tl", "2e", 0.6645, 0.25, 0.9799], ["Co", "2e", 0.1138, 0.25, 0.7843], ["Cl", "2e", 0.1694, 0.25, 0.0323], ["Cl", "2e", 0.7595, 0.25, 0.6633], ["Cl", "4f", 0.2765, -0.0103, 0.7253]], "relaxed_in": "r²SCAN+U+rVV10 (U = 2.3 eV on Co)", "starting_structure": "a calculated one from the Alexandria database"}, "values": {"sites": {"Cs": {"Vzz_1e21_V_per_m2": 2.88, "asymmetry": 0.34, "isotope": "133Cs", "quadrupole_coupling_size_MHz": 0.239, "highest_NQR_line_MHz": 0.051}, "Tl": {"Vzz_1e21_V_per_m2": 7.93, "asymmetry": 0.57}, "Co": {"Vzz_1e21_V_per_m2": -0.55, "asymmetry": 0.86, "isotope": "59Co", "quadrupole_coupling_size_MHz": 5.54, "highest_NQR_line_MHz": 1.09}, "Cl1": {"Vzz_1e21_V_per_m2": 6.57, "asymmetry": 0.41, "Vzz_axis": "towards a neighbouring Co", "isotope": "35Cl", "quadrupole_coupling_size_MHz": 13.0, "highest_NQR_line_MHz": 6.66}, "Cl2": {"Vzz_1e21_V_per_m2": 8.21, "asymmetry": 0.09, "Vzz_axis": "towards a neighbouring Co", "isotope": "35Cl", "quadrupole_coupling_size_MHz": 16.2, "highest_NQR_line_MHz": 8.12}, "Cl3": {"Vzz_1e21_V_per_m2": 7.27, "asymmetry": 0.28, "Vzz_axis": "towards a neighbouring Co", "isotope": "35Cl", "quadrupole_coupling_size_MHz": 14.4, "highest_NQR_line_MHz": 7.27}}}, "ground_state": {"method": "r²SCAN+U+rVV10", "program": "dft", "energy_above_hull_meV_per_atom": 13, "magnetic_order": "antiferromagnetic"}, "notes_on_the_results": {"notes": ["By Löwdin's projections, Cl1's p orbital along the axis of Vzz holds 1.78 electrons, and the two across it 1.86 each on average; Cl2's p orbital along the axis of Vzz holds 1.77 electrons, and the two across it 1.88 each on average; Cl3's p orbital along the axis of Vzz holds 1.78 electrons, and the two across it 1.86 each on average. These counts move charge from anions to cations, so they compare only between sites with like neighbours, and to about 0.03 electron. In our tests an imbalance of under 0.2 electron followed the gradient poorly.", "Where the asymmetry is near 1, Vzz's sign and axis say little.", "The remaining notes are on the crystal's structure and ground state.", "The electrons with a U may settle in several states, and this is the lowest that a search found in this cell."]}, "run_times": {"this_property": ["r²SCAN+U+rVV10 single point with electric field gradients (28 atoms, 48 k-points, spin-polarised): 76 s on 16 vCPUs (Intel Xeon).", "r²SCAN+U+rVV10 single point (28 atoms, 48 k-points, spin-polarised): 59 s on 16 vCPUs (AMD EPYC).", "Together these used 36 vCPU-minutes."]}}